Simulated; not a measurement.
{"formula": "ZrMnAl", "space_group": "Amm2", "property": "magnetocrystalline anisotropy and orbital moments", "method": {"name": "r²SCAN with spin–orbit coupling, in the projected form, by second variation, summed by tetrahedra, without the spins' canting", "program": "dft", "known_error": "On 20 ferromagnetic metals in our tests, given their measured structures and orders, it had the measured easy direction for 16 and the anisotropy constant within a factor of two for 10, but another order can reverse its sign. r²SCAN has no unique form for spins that can tilt. On 60 random magnets with small cells, in the DFT code but with smearing, older PAW data and coarser k-meshes, the spin–orbit part in its multicollinear form, which we trust less, differed from the projected form's by a median of 21%, and had the other sign for 6."}, "notes": ["The anisotropy is for 0 K, and includes the dipolar energy. We haven't tested the orbital moments against measurements.", "The remaining notes are on the crystal's structure and ground state.", "r²SCAN can give a metal moments that are too large, or that the real one lacks, and can choose the wrong order.", "r²SCAN's large moments on Mn made several metals' volumes over 5% too large in our tests."], "caution": "Some of these results are doubtful; see the notes after them.", "values": {"anisotropy_constant_MJ_per_m3": 0.005, "anisotropy_energy_meV_per_magnetic_atom": 0.0016, "hard_axis": "c", "direction_is_clear_of_the_k_point_error": false, "spin_magnetisation_T": 0.26, "orbital_moments_μB": {"spins along b": {"Zr1": -0.021, "Zr2": -0.018, "Mn1": 0.004, "Mn2": 0.01}, "spins along a": {"Zr1": -0.014, "Zr2": -0.014, "Mn1": 0.003, "Mn2": 0.014}}}, "structure": {"cell": {"a": 8.558, "b": 5.341, "c": 9.063}, "sites": [["Zr", "4c", 0.1825, 0, 0], ["Zr", "4c", 0.3153, 0, 0.3308], ["Mn", "2a", 0, 0, 0.4956], ["Mn", "2b", 0.5, 0, 0.8309], ["Mn", "4d", 0, 0.2424, 0.2547], ["Al", "4c", 0.244, 0, 0.6664], ["Al", "4e", 0.5, 0.2429, 0.0756]], "relaxed_in": "r²SCAN", "starting_structure": "a calculated one from the Materials Project"}, "ground_state": {"method": "r²SCAN", "program": "dft", "energy_above_hull_meV_per_atom": null, "magnetic_order": "ferrimagnetic", "kind_of_order_is_decided_in_this_method": false}, "notes_on_the_results": {"notes": ["In the calculated order, spins are opposed in all of the Mn1–Mn3 pairs at 2.54 Å and in none of the Mn3–Mn3 pairs at 2.59 Å. An element's sites are numbered as they come in the structure. The real crystal's pattern can be another.", "Spin–orbit coupling is added to the collinear state by second variation. In r²SCAN the spin moments within atomic spheres are Zr1 −0.39, Zr2 −0.40, Mn1 −3.35, Mn2 3.47, Mn3 3.36 μB. The magnetic atoms are taken to be those of Mn1, Mn2 and Mn3.", "The easiest direction comes out as b. Spins along a cost 0.0016 meV per magnetic atom more, and along c, the hardest, 0.2196. The barrier between the first two is K = 0.005 MJ/m³, to within about 0.036 from the k-points and how they are summed. K is too near its error, so which direction is easier isn't settled.", "In meV per magnetic atom, the energy along a less that along b is made of −0.0053 from spin–orbit coupling in second variation with smearing, −0.0098 from removing the smearing and +0.0167 from the dipolar fields between the atoms (without a sample's shape). Half the change in each element's spin–orbit energy is Zr −0.0262, Mn +0.0279, Al −0.0046. That splits what two elements cause together equally between them, and would add up to the first part if second order were exact. The shares leave out what removing the smearing adds, so they are at best a rough guide to which element causes the anisotropy.", "Orbital moments are means over a site's atoms, projected on orthogonalised (Löwdin) atomic orbitals, in second variation, and positive where parallel to the atom's spin.", "The anisotropy field 2|K|/M would be 0.047 T and the hardness 0.30, but no field, magnetic hardness or energy product is given as a value, since K's sign isn't settled.", "The elements' parts nearly cancel, so second variation may be far off a self-consistent result.", "The dipolar part is summed over the spin density of the run without spin–orbit coupling. It leaves out each atom's field on itself, taking an atom to be all the points that lie nearest to it. With touching spheres as the atoms, it would be +0.0136 meV per magnetic atom, in place of +0.0167.", "In its projected form, r²SCAN sees the spin density only along the direction that is being tested, so a tilt of the spins away from that direction has no exchange field. Symmetry lets the spins cant when they lie along some of these directions. The projected form leaves out the energy of that canting, which can exceed the whole anisotropy, and reverse its sign.", "The finest k-mesh has 1,440 points. The directions' energies are summed on it by tetrahedra, which have no smearing but converge more slowly with the k-mesh. The density, the spin and orbital moments and the elements' shares have a Gaussian smearing of 0.1 eV. The PAW data and the cutoff, of 528 eV, are the defaults of the DFT code.", "The remaining notes are on the crystal's structure and ground state.", "The magnetic order is undecided, since the lowest states are too close to rank with confidence.", "Against the structure on which the magnetic orders were first compared, the lowest one's relaxation strains the crystal by up to 1.0% and shifts atoms by up to 0.09 Å.", "The energy above the hull isn't given."]}, "run_times": {"this_property": ["r²SCAN single point (12 atoms, 180 k-points, spin-polarised): 71 s on 4 vCPUs (Intel Xeon).", "NumPy and SciPy, dipolar sum over the spin density: 11 s on 4 vCPUs (Intel Xeon).", "r²SCAN single point with force-theorem magnetic anisotropy, continued from the converged state (12 atoms, 180 k-points, 1,440-point k-mesh for the non-self-consistent bands, spin-polarised): 8.5 min on 4 vCPUs (Intel Xeon).", "Together these used 39 vCPU-minutes."]}}